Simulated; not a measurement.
{"formula": "CsBiMgI6", "space_group": "P312", "property": "electric field gradients and quadrupole couplings", "method": {"name": "r²SCAN+rVV10", "program": "dft", "known_error": "In our tests on 74 crystals, 83 quadrupole couplings of various elements lay typically 10% from the measured ones, and within 25% four times in five, though small ones can be far off."}, "notes": ["The gradients are for atoms at rest. Vzz is the tensor's principal value of largest size. A coupling is the size of eQVzz/h, for the isotope's tabulated quadrupole moment Q (Stone, IAEA, INDC(NDS)-0833, 2021, and for Bi arXiv:2503.19488). The gradients are calculated with harder PAW data than usual, which can change the gradients at elements other than Bi by about a tenth.", "Spin–orbit coupling is left out, which can move the gradients at and beside Bi and I. In our tests it moved some heavy elements' by next to nothing, and Bi's in Bi₂Se₃ by over half.", "The remaining notes are on the crystal's structure and ground state.", "Without spin–orbit coupling, the gap in r²SCAN+rVV10 of a compound of Pb, Bi or Po can be far wider than the real one, as it is in PbTe and Bi₂Te₃.", "With spin–orbit coupling a gap in r²SCAN+rVV10 is usually too narrow, so it needn't be nearer the real one than the gap without."], "caution": "Some of these results are doubtful; see the notes after them.", "structure": {"cell": {"a": 7.677, "c": 8.537}, "sites": [["Cs", "1a", 0, 0, 0], ["Bi", "1d", "1/3", "2/3", 0.5], ["Mg", "1f", "2/3", "1/3", 0.5], ["I", "6l", 0.3716, 0.0158, 0.2968]], "relaxed_in": "r²SCAN+rVV10", "starting_structure": "a calculated one from the Alexandria database"}, "values": {"sites": {"Cs": {"Vzz_1e21_V_per_m2": -4.37, "asymmetry": 0.0, "isotope": "133Cs", "quadrupole_coupling_size_MHz": 0.363, "highest_NQR_line_MHz": 0.078}, "Bi": {"Vzz_1e21_V_per_m2": -1.44, "asymmetry": 0.0, "Vzz_axis": "along c", "isotope": "209Bi", "quadrupole_coupling_size_MHz": 14.7, "highest_NQR_line_MHz": 2.45}, "Mg": {"Vzz_1e21_V_per_m2": -0.09, "asymmetry": 0.0, "isotope": "25Mg", "quadrupole_coupling_size_MHz": 0.435, "highest_NQR_line_MHz": 0.13}, "I": {"Vzz_1e21_V_per_m2": 29.6, "asymmetry": 0.94, "isotope": "127I", "quadrupole_coupling_size_MHz": 493, "highest_NQR_line_MHz": 132}}}, "ground_state": {"method": "r²SCAN+rVV10", "program": "dft", "energy_above_hull_meV_per_atom": 57, "magnetic_order": "none"}, "notes_on_the_results": {"notes": ["By Löwdin's projections, Bi's p orbital along the axis of Vzz holds 0.76 electrons, and the two across it 0.76 each on average. These counts move charge from anions to cations, so they compare only between sites with like neighbours, and to about 0.03 electron. In our tests an imbalance of under 0.2 electron followed the gradient poorly.", "Where the asymmetry is near 1, Vzz's sign and axis say little."]}, "run_times": {"this_property": ["r²SCAN+rVV10 single point with electric field gradients (9 atoms, 5×5×5 k-mesh, 800 eV cutoff): 66 s on 4 vCPUs (AMD EPYC).", "r²SCAN+rVV10 single point (9 atoms, 5×5×5 k-mesh): 36 s on 4 vCPUs (AMD EPYC).", "Together these used 6.8 vCPU-minutes."]}}